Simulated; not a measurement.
{"formula": "La5Al", "space_group": "C2/m", "property": "magnetic moments under pressure", "method": {"name": "r²SCAN, from cells of slightly less and more volume with the shape and atoms relaxed, at 0 K", "program": "dft", "known_error": "In our tests of r²SCAN on three strongly magnetic metals, the net moment's fall with pressure was within 12% of the measured one in two of them, but three times too small in YFe₂, and in 29 crystals whose d ln m/d ln V was 1 or more, another meta-GGA found no magnetic order in half, and typically differed by a factor of two in the rest."}, "notes": ["The remaining notes are on the crystal's structure and ground state.", "r²SCAN can give a metal moments that are too large, or that the real one lacks, and can choose the wrong order."], "structure": {"cell": {"a": 12.783, "b": 3.926, "c": 9.071, "beta": 112.61}, "sites": [["La", "2a", 0, 0, 0], ["La", "4i", 0.3372, 0, 0.2042], ["La", "4i", 0.3566, 0, 0.6375], ["Al", "2c", 0, 0, 0.5]], "relaxed_in": "r²SCAN", "starting_structure": "a calculated one from the Alexandria database"}, "values": {"log_moment_slope_with_log_volume": 5.07, "hydrostatic_bulk_modulus_GPa": 24.7}, "ground_state": {"method": "r²SCAN", "program": "dft", "energy_above_hull_meV_per_atom": 51, "magnetic_order": "antiferromagnetic"}, "notes_on_the_results": {"notes": ["With 2% less and more volume (steps of 0.02 in ln V), and the shape and atoms relaxed, in the same magnetic order, the pressure changes by +0.50 and −0.48 GPa, which is a bulk modulus of 24.7 GPa. Each 1% of volume changes a by 0.43%, b by 0.27% and c by 0.31%, and the angles too.", "The integral of the spin density's size, which is 0.39 μB per atom, changes by −10.30% when squeezed and by +9.97% when stretched, so d ln m/d ln V is 5.07.", "The remaining notes are on the crystal's structure and ground state.", "The crystal's relaxation began in space group Cm with 6 atoms in the primitive cell, and ended within 0.03 Å of the higher symmetry of space group C2/m."]}, "run_times": {"this_property": ["r²SCAN relaxation in a fixed cell, 7 runs (6 atoms, 441 k-points, spin-polarised): from 1.7 min (2 steps) to 8.1 min (4 steps) on 16 vCPUs (Intel Xeon), summing to 27 min."]}}